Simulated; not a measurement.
{"formula": "LiNbO3", "space_group": "R3c", "property": "point defect", "of": {"defect": "Li vacancy"}, "method": {"name": "HSE06 supercell at one k-point, with the atoms relaxed from where r²SCAN left them after a search in PBEsol, and corrected for its size, with r²SCAN's changes of energy in a larger supercell of 190 atoms", "program": "VASP 6.6.1, with our DFT code for the band gap and the permittivities, and pydefect 0.10.1 for the correction", "known_error": "This sort of defect wasn't checked systematically, but donors' levels deeper than 0.1 eV were 0.3 eV from measured ones on average, and anion vacancies' 0.5 eV; those tests had no larger supercell and no relaxation in the hybrid."}, "notes": ["Charges from +3 to −1 were calculated, in a supercell of 80 atoms whose images lie 10.3 Å apart. There, at one mean-value k-point, away from Γ, VASP relaxed 14 defect structures with PBEsol, and then, with r²SCAN, the best at each charge that the defect held. A relaxation stops, often at its first step in the second functional, once it is predicted to gain under 4 meV more in the first or 8 meV in the second, and that gain is counted. One that runs out of steps may have up to 50 meV left. The size correction (after Kumagai and Oba) uses a static permittivity of 24 to 39 by axis.", "Only the nearest neighbours are listed, so longer bonds may be left out.", "The remaining notes are on the crystal's structure and ground state.", "In a wide-gap oxide of Ti, V, Nb, Ta, Mo or W, the gap in r²SCAN is typically 0 to 15% below the measured edge of absorption, by our tests."], "caution": "Some of these results are doubtful; see the notes after them.", "values": {"host_band_gap_eV": 5.12, "stable_charges": null, "transition_levels": [{"charges": "+3/+2", "above_valence_band_eV": 0.67, "below_conduction_band_eV": 4.45}, {"charges": "+2/-1", "above_valence_band_eV": null, "below_conduction_band_eV": null}]}, "structure": {"cell": {"a": 5.137, "c": 13.885}, "sites": [["Li", "6a", 0, 0, 0], ["Nb", "6a", 0, 0, 0.2178], ["O", "18b", 0.0448, 0.3436, 0.2808]], "relaxed_in": "r²SCAN", "starting_structure": "a measured one from the Crystallography Open Database"}, "ground_state": {"method": "r²SCAN", "program": "our DFT code", "energy_above_hull_meV_per_atom": 0, "magnetic_order": "none"}, "notes_on_the_results": {"notes": ["VASP then relaxed the perfect cell and five of the defect's structures in HSE06, on the same lattice. The perfect cell's atoms moved by up to 0.03 Å, which gained 0.18 eV, and the defect's structures were given the same moves beforehand. The valence-band top is the perfect cell's highest level, moved by r²SCAN's step from its k-point to the true top. The gap of 5.12 eV is HSE06's by our DFT code on r²SCAN's structure, plus the 0.09 eV by which relaxing widened it at the cell's k-point.", "The study in r²SCAN has these doubts. The closed shell at a charge of +1 came out unstable beside a stable open one, from whose structure it wasn't started. So a lower form or spin of it may have been missed, and its energy and levels aren't settled. With the Fermi level at the valence-band top, Nb on Li's site and a distant vacancy of Nb together cost 6.1 eV less, so there this vacancy may turn into such a pair. The hybrid started only from its structures, so a level beside a charge of +1 isn't settled here either.", "With r²SCAN, VASP also relaxed the states that are stable or nearly so in a larger supercell, of 190 atoms whose images lie 13.7 Å apart, and corrected them likewise. That changed their energies by −0.10 eV at +2, −0.01 eV at +1, +0.01 eV at 0 and −0.02 eV at −1. HSE06 wasn't run in that cell, and its energies at those charges are given the same changes.", "As the Fermi level rises through the gap, the defect's charge seems to go from +3 to +2, then −1. (+3/+2) lies 0.67 eV above the valence-band top and 4.45 eV below the conduction-band bottom. (+2/−1) isn't settled, and came out 1.20 eV above the valence-band top and 3.92 eV below the conduction-band bottom. It takes more than one electron at once (negative U), and there the charge +1 lies 0.25 eV higher and 0 lies 0.30 eV higher.", "Counting from the valence-band top, the study from r²SCAN's energies, in HSE06's gap of 5.03 eV on r²SCAN's structure, has (+2/−1) at 1.08 eV. Not all of that study's levels are settled.", "At a charge of −1, its 6 nearest O (at first 2.07 to 2.25 Å away) move about 0.1 Å outwards. At a charge of +2, with one unpaired electron and 92% of the atoms' spin on two O, its 6 nearest O (at first 2.07 to 2.25 Å away) move by up to 0.2 Å outwards and 0.4 Å inwards. At a charge of +3, one O atom nearby moves 1.6 Å, and then has 2 O at 1.44 Å.", "At a charge of +1 it can rearrange, but the best such structure that was found misses being stable by 0.25 eV where it comes nearest: one O atom nearby moves 1.0 Å towards the site, and then has 1 O at 1.47 Å.", "The defect's own relaxation in HSE06 gained 1.47 eV at +3, 0.03 eV at +2, 0.03 eV at +1, 0.04 eV at 0 and 0.00 eV at −1.", "The following capture's numbers are only for information, and aren't settled, since one of its two states isn't counted as stable. At a charge of 0 the defect can capture an electron from the conduction-band bottom, which frees 4.23 eV. The atoms then move, by 3.2 amu^½ Å in mass-weighted distance, and give 1.67 eV to phonons, so the emission peaks at 2.56 eV. Of that relaxation, 0.34 eV is the correction for the cell's size, mostly for the ions' polarisation beyond it. The motion and its forces are only those within the cell. By the forces that set off that motion, the phonons' mean energy is 52 meV, and so the Huang–Rhys factor is 32. That makes the band 0.69 eV wide at half its height in the cold, and 0.79 eV at 300 K. The two states' parabolas cross 0.98 eV up, which is the classical barrier to capture without light. Any error in HSE06's gap passes into these energies. This capture is at the level (0/−1), 0.89 eV above the valence-band top and 4.23 eV below the conduction-band bottom. That isn't among the levels above, since the state at a charge of 0 misses being stable by 0.30 eV where it comes nearest. In that state, with one unpaired electron and 78% of the atoms' spin on one O, its 6 nearest O (at first 2.07 to 2.25 Å away) move about 0.1 Å outwards.", "The larger supercell lowers the level (+3/+2) by 0.10 eV, or 2% of the gap. That move may be false, since the charge +3 wasn't run there and got no change. In such a compound of Nb, HSE06's gap may be too wide as well as too narrow, and the levels' depths err with it."]}, "run_times": {"this_property": ["Our DFT code, r²SCAN single point (10 atoms, 108 k-points): 6 s on 4 vCPUs (AMD EPYC).", "Our DFT code, HSE06 single point with band energies (10 atoms, 4×4×4 k-mesh, bands at 5 k-points): 23 s on 16 vCPUs (AMD EPYC).", "Our DFT code, r²SCAN single point with band energies (10 atoms, 6×6×6 k-mesh, bands at 4 k-points): 8 s on 4 vCPUs (AMD EPYC).", "Our DFT code, r²SCAN DFPT Γ-point phonons, permittivity and Born charges with their ground state (10 atoms, 108 k-points, 108-point k-mesh for the density and further k-points of its own for the field's response): 26 s on 4 vCPUs (AMD EPYC 9R45).", "pydefect, finite-size charge corrections, 32 runs: 2 to 3 s each on 4 vCPUs, summing to 71 s.", "Its runs, timed or not, include those on the perfect crystal, and the semilocal search for the defect's structures."]}}